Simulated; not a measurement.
{"formula": "BaAuS6", "space_group": "P-1", "property": "refractive index and optical absorption", "method": {"name": "r²SCAN+rVV10 by independent particles, moved to HSE06's gap, without excitons, local fields, phonons or spin–orbit coupling", "program": "dft", "known_error": "We have no test on magnets, and in our tests on 54 other crystals with direct gaps over 1.2 eV, it missed the refractive index measured below the gap by 3% on average."}, "notes": ["The onsets share the error of HSE06's gap. We have no test on such magnets, and in our tests on 44 magnetic insulators of 3d metals HSE06 missed the measured gap by 0.7 eV on average.", "The remaining notes are on the crystal's structure and ground state.", "r²SCAN+rVV10 can choose the wrong magnetic order, or give one to a crystal that really has none."], "caution": "Some of these results are doubtful; see the notes after them.", "values": {"refractive_index_at_long_wavelengths": 3.74, "electronic_permittivity": 14.5, "refractive_index_at_589_nm": 2.8, "refractive_index_at_589_nm_by_polarisation": {"at 34° from c": 3.21, "at 37° from b": 2.55, "at 51° from a": 2.69}, "birefringence_at_long_wavelengths": 1.795, "birefringence_at_589_nm": 0.654, "abbe_number": null, "onset_of_direct_absorption_at_1_per_μm_eV": 0.84, "onset_above_band_gap_eV": 0.27, "onset_of_direct_absorption_at_10_per_μm_eV": 0.86, "direct_absorption_at_589_nm_per_μm": 44, "efficiency_of_an_ideal_solar_cell_0.5_μm_thick_by_direct_absorption_percent": 14.7}, "structure": {"cell": {"a": 5.642, "b": 6.022, "c": 6.286, "alpha": 108.86, "beta": 104.1, "gamma": 92.04}, "sites": [["Ba", "1a", 0, 0, 0], ["Au", "1e", 0.5, 0.5, 0], ["S", "2i", 0.1504, 0.561, 0.1517], ["S", "2i", 0.2813, 0.1584, 0.6624], ["S", "2i", 0.4134, 0.8661, 0.7003]], "relaxed_in": "r²SCAN+rVV10", "starting_structure": "a calculated one from the Alexandria database"}, "ground_state": {"method": "r²SCAN+rVV10", "program": "dft", "energy_above_hull_meV_per_atom": 97, "magnetic_order": "antiferromagnetic"}, "notes_on_the_results": {"notes": ["Every transition is moved up by 0.47 eV, which makes the least direct gap 0.84 eV, as in HSE06. The band gap in HSE06 is 0.58 eV, and without phonons nothing is absorbed between the two.", "The transition across r²SCAN+rVV10's least direct gap is weak: its Kane energy 2|p|²/m is 0.03 eV, as a mean over polarisations. The first transition at that point whose mean Kane energy is 1 eV or more lies 1.02 eV higher. But absorption is strong just above that gap, so the transition across the least direct gap doesn't describe the edge.", "Up to 8 eV, the mean ε₂, smoothed by 0.1 eV, has peaks of 20 at 1.0 eV, 12 at 2.0 eV and 6.0 at 6.4 eV.", "Light of 589 nm lies above the direct gap, so the index there is the real part of a complex one, which we haven't tested and which can change fast with the wavelength. The mean index doesn't rise from 656 nm to 486, where it is 3.19 and 2.16, so it has no Abbe number.", "The mean indices, the absorption, its onsets and the efficiency are from n and k averaged over the three principal polarisations, whose permittivities are the eigenvalues of the complex tensor. The electronic permittivity is the mean of those eigenvalues in the static limit, and so needn't be the mean index squared. At 589 nm the three polarisations have indices of 2.39, 2.69 and 3.32, and coefficients 4πk/λ of 44, 6.4 and 82 per μm. The principal polarisations aren't all linear here, so their indices differ from those of linear ones, which give the birefringence. Where the polarisations differ much, a real film or powder can be far from their mean, depending on its grains' size and orientation. Strong transitions at lower photon energies push at least one polarisation's ε₁ near or below zero there. Local fields and those transitions' lifetimes would move and weaken that resonance, so the values at this wavelength are only rough.", "Sunlight (AM1.5G) offers 63.5 mA/cm² above the band gap of 0.58 eV, of which a film 500 nm thick on a mirror, with no reflection at its front, absorbs 52.4 by direct transitions. With only the radiative loss of a perfect absorber with that gap, a film's efficiency would be 14.7%. That is as uncertain as the absorption near the edge.", "The shift exceeds the gap that it corrects, so the strength of the absorption near the edge is uncertain. Where that absorption is strong, the index is uncertain too, even at long wavelengths. In a magnet one shift for all transitions is crude, and those within an ion's own shell, which colour many such crystals, are missing. Local fields would lower the index and the absorption most for light polarised perpendicular to its layers. In our tests on four layered semiconductors, that index less the one within the layers was 0.2 to 0.6 too high, so a large birefringence may be half the real one, and a small one many times too small or of the wrong sign. If p, d or f levels of Au form a band edge, spin–orbit coupling mixes them, which can brighten a weak or forbidden transition, though not one that parity forbids.", "The remaining notes are on the crystal's structure and ground state.", "Only some starts reach its moments, and DFT often gives such a metal moments that the real one lacks, so this one's may not be real.", "In r²SCAN+rVV10, a gap as narrow as this crystal's is often half the real one, or less."]}, "run_times": {"this_property": ["HSE06 single point with band energies, 5 runs (16 atoms, 24 k-points, spin-polarised): from 53 s (bands at 10 k-points) to 71 s (bands at 15 k-points) on 16 vCPUs (AMD EPYC), summing to 5.3 min.", "r²SCAN+rVV10 single point with independent-particle optics (16 atoms, 240 k-points, 147 bands, k·p interpolation between the k-points, spin-polarised): 2.5 min on 16 vCPUs (AMD EPYC).", "r²SCAN+rVV10 single point with independent-particle optics (16 atoms, 240 k-points, 1 k-point for the optics, 31 empty bands, spin-polarised): 76 s on 16 vCPUs (AMD EPYC).", "Together these used 2.4 vCPU-hours."]}}